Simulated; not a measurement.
{"formula": "ZnVO3", "space_group": "Cmcm", "property": "relaxed structure and formation energy", "method": {"name": "r²SCAN+U (U = 1 eV on V)", "program": "dft", "known_error": "On oxides and halides with a U in our tests, it missed measured formation enthalpies by 0.03 eV per atom and volumes by 1% on average. Its competing phases and elements may have used any of our builds. Put on one zero, their energies agreed within 0.13 meV per atom in nine of ten, but about one magnetic run in fifty ended in another state."}, "notes": ["A learned potential took the relaxation's first steps, and DFT finished it. No distortion of lower symmetry was looked for, except any that an order of spins or orbitals brings, so the crystal may be unstable against one.", "The hull is built from a list of measured and predicted phases of these elements, in the same method. Most of those were relaxed by a learned potential and then loosely by DFT, which in a few left the potential's cell as it was.", "The energies of the metals with a U, and of O₂, F₂ and Cl₂, each have a shift that is fitted to measured formation enthalpies.", "A label such as O1 counts that element's sites, in the structure's order.", "The formation energy is relative to hcp Zn, V's fitted energy and O₂'s fitted energy.", "In our tests on six oxides and oxyhalides of Ti or V with one d electron, the gap in r²SCAN with a U was 0.1 to 0.7 eV too narrow in three, but about 0.8 too wide in the three whose measured gaps are only 0.1 to 0.2 eV.", "r²SCAN+U can choose the wrong magnetic order, or give one to a crystal that really has none.", "A U can give moments to a compound with one d electron that really has none, as it does the metal SrVO₃, and VO₂, whose ions really pair."], "caution": "Some of these results are doubtful; see the notes after them.", "values": {"formation_energy_eV_per_atom": -2.169, "energy_above_hull_meV_per_atom": 5, "band_gap_eV": 2.28, "gap_is_direct": false, "least_direct_gap_eV": 2.34, "density_g_per_cm3": 3.92, "volume_Å3_per_atom": 13.93, "magnetic_order": "ferromagnetic", "kind_of_order_is_decided_in_this_method": false, "net_moment_μB_per_formula_unit": 1.0, "dimensions_of_bonding": 3, "is_polar": false, "nearest_neighbours_Å": {"V–O": 1.65, "Zn–O": 1.9}, "neighbours": {"Zn": "5 O (1 at 1.90 and 4 at 2.06 Å) [ZnO₅ square pyramid]", "V": "5 O (1 at 1.65 and 4 at 1.94 Å) [VO₅ square pyramid]", "O1": "1 V at 1.65 Å and 1 Zn at 1.90 Å (V–O–Zn 180°)", "O2": "2 V at 1.94 Å and 2 Zn at 2.06 Å"}, "shortest_distances_of_other_pairs_Å": {"V–V": 2.99, "Zn–V": 3.04, "Zn–Zn": 3.05}, "lowest_mixture_of_other_formulas": [{"formula": "Zn3V2O8", "space_group": "Cmce", "share_of_atoms": 0.65, "formation_energy_eV_per_atom": -2.085, "structure_is_from": "the Materials Project"}, {"formula": "ZnV2O4", "space_group": "I4_1/a", "share_of_atoms": 0.35, "formation_energy_eV_per_atom": -2.34, "structure_is_from": "the Materials Project"}], "energy_above_that_mixture_meV_per_atom": 5}, "structure": {"cell": {"a": 5.266, "b": 10.141, "c": 5.217}, "sites": [["Zn", "4c", 0, 0.0775, 0.25], ["V", "4c", 0, 0.4281, 0.25], ["O", "4c", 0, 0.2653, 0.25], ["O", "8e", 0.2639, 0, 0]], "relaxed_in": "r²SCAN+U (U = 1 eV on V)", "before_relaxation": {"source": "a guess, made by putting other elements into another crystal's structure, and relaxing or resizing it with learned potentials", "space_group": "Cmcm", "cell": {"a": 5.271, "b": 10.153, "c": 5.216}, "sites": [["Zn", "4c", 0, 0.0785, 0.25], ["V", "4c", 0, 0.4292, 0.25], ["O", "4c", 0, 0.2656, 0.25], ["O", "8e", 0.2638, 0, 0]]}}, "notes_on_the_results": {"notes": ["Through its 5 O, Zn shares edges with 2 Zn and 2 V, and corners with 5 V. Through its 5 O, V shares edges with 2 Zn and 2 V, and corners with 5 Zn.", "Another structure of this formula, one built by analogy in space group P-1, lies 11 meV per atom above the crystal.", "The relaxed crystal is itself among the listed phases, one built by analogy with a form of MgVO₃.", "The magnetic order is undecided, since the lowest states are too close to rank with confidence.", "The gap depends on the order: in r²SCAN+U and on the same k-points, another state, with opposed spins and no net moment, has a gap that is 0.19 eV wider.", "Occupations of the d shells' natural orbitals, out of 1 for each spin, with U = 1 eV on V: V, majority 0.98, 0.33, 0.30, 0.29, 0.26 and minority 0.28, 0.25, 0.24 × 2, 0.08.", "The electrons with a U may settle in several states, and this is the lowest that a search found in this cell.", "The band gap is indirect, from the zone-boundary point k = (0.5, 0.5, 0.5) to a point near k = (0, 0, 0.47). Both edges of the gap belong to the majority spin. The least direct gap within one spin lies at a point near k = (0.52, 0, 0). Here k is in the reciprocal axes of the conventional cell."]}, "run_times": {"relaxation_and_ground_state": ["The learned potential PET-OMat, first guess at the structure, which DFT may not use (10 atoms): 9 s on 4 vCPUs (AMD EPYC).", "r²SCAN+U single point, 14 runs: from 6 s (10 atoms, 36 k-points, spin-polarised, light settings) to 20 s (10 atoms, 300 k-points, spin-polarised) on 4 vCPUs (AMD EPYC), summing to 2.6 min.", "r²SCAN+U single point, 9 runs (spin-polarised): from 7 s (20 atoms, 48 k-points, light settings) to 58 s (40 atoms, 96 k-points) on 16 vCPUs (AMD EPYC), summing to 2.8 min.", "r²SCAN+U search for the lowest filling of the orbitals, 2 runs (10 atoms, 3×3×3 k-mesh, spin-polarised, light settings): 5 to 7 s each on 4 vCPUs (AMD EPYC).", "r²SCAN+U relaxation (10 atoms, 72 k-points, spin-polarised, 6 steps): 16 s on 4 vCPUs (AMD EPYC).", "r²SCAN+U relaxation (40 atoms, 96 k-points, spin-polarised, 4 steps): 95 s on 16 vCPUs (AMD EPYC).", "r²SCAN+U single point with band energies, 3 runs (10 atoms, 384 k-points, spin-polarised): from 9 s (bands at 40 k-points) to 12 s (bands at 91 k-points) on 16 vCPUs (AMD EPYC), summing to 31 s.", "Together these used 91 vCPU-minutes."]}}